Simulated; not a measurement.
{"formula": "LiGa(SeO4)2", "space_group": "C2/m", "property": "effective masses", "method": {"name": "r²SCAN without spin–orbit coupling or phonons, as the bare bands' conductivity masses, averaged over each edge's carriers at 300 K", "program": "The DFT code and BoltzTraP2 26.3.1", "known_error": "In our tests against HSE06 with spin–orbit coupling, r²SCAN's mean masses were 8% off for the electrons of 12 semiconductors and 13% off for the holes of nine, which were mostly too light."}, "notes": ["A carrier's mass is the harmonic mean over directions.", "The distance to the next band is the least at one k-point, among the states within 0.1 eV of the edge.", "Coordinates of k are in the reciprocal axes of the conventional cell.", "The remaining notes are on the crystal's structure and ground state.", "The gap in r²SCAN is typically 20 to 30% too narrow, by our tests."], "values": {"electron_mass_mₑ": 0.54, "electron_masses_by_direction_mₑ": {"along b": 0.37, "at 15° from a": 0.64, "at 15° from the normal to the ab plane": 0.81}, "electron_density_of_states_mass_mₑ": 0.56, "effective_density_of_conduction_states_at_300_K_per_cm3": 1.1e+19, "conduction_bottom_at": "Γ", "distance_to_the_next_conduction_band_eV": 1.45, "hole_mass_mₑ": 2.6, "hole_masses_by_direction_mₑ": {"along b": 1.2, "at 18° from the normal to the ab plane": 3.5, "at 18° from a": 13}, "hole_density_of_states_mass_mₑ": 3.7, "effective_density_of_valence_states_at_300_K_per_cm3": 1.8e+20, "valence_top_at": "zone-boundary point k = (1, 0, 0)", "distance_to_the_next_valence_band_eV": 0.29}, "structure": {"cell": {"a": 8.071, "b": 5.388, "c": 6.548, "beta": 92.1}, "sites": [["Li", "2a", 0, 0, 0], ["Ga", "2c", 0, 0, 0.5], ["Se", "4i", 0.3479, 0, 0.2627], ["O", "4i", 0.2437, 0, 0.05], ["O", "4i", 0.2368, 0, 0.4697], ["O", "8j", 0.0279, 0.2519, 0.7236]], "relaxed_in": "r²SCAN", "starting_structure": "a calculated one, made by putting other elements into a structure from the Materials Project or the Crystallography Open Database and relaxing it with the learned potential PET-OMat"}, "ground_state": {"method": "r²SCAN", "program": "dft", "energy_above_hull_meV_per_atom": 2, "magnetic_order": "none"}, "run_times": {"this_property": ["r²SCAN single point with band energies (12 atoms, 60 k-points, bands at 115 k-points): 12 s on 4 vCPUs (Intel Xeon).", "r²SCAN single point with band energies, 4 runs (12 atoms, 60 k-points): from 10 s (bands at 294 k-points) to 19 s (bands at 320 k-points) on 16 vCPUs (Intel Xeon), summing to 57 s.", "BoltzTraP2, band interpolation and Boltzmann transport (12 atoms, 3 bands, 579 irreducible k-points): 7 s on 4 vCPUs (Intel Xeon).", "Together these used 16 vCPU-minutes."]}}